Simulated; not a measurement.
{"formula": "Hg2CdTe2Se", "space_group": "Cmc2_1", "property": "lattice thermal conductivity", "of": {"temperature_K": 300}, "method": {"name": "the phonons' Boltzmann equation with three-phonon, four-phonon and isotope scattering but none by electrons, and wave-like tunnelling between branches, on forces from r²SCAN+rVV10", "program": "The DFT code, phono3py 4.13 and FourPhonon 1.3, with our own scripts for the force constants", "known_error": "In our tests near 300 K, some in PBEsol, crystals that were too anharmonic for this method or had imaginary modes came out at 0.3 to 4 times the measured value."}, "notes": ["Hg and Cd are ordered here on sites with like surroundings, over which a real sample may mix them at random. The conductivity is the ordered model's. Scattering by disorder is left out, so the disordered alloy's may be several times lower, above all where it mixes unlike masses.", "The supercells' electrons are smeared by 0.2 eV, which weakens any anomaly that comes from the Fermi surface.", "Wavevectors q are in the reciprocal axes of the conventional cell.", "The values leave out spin–orbit coupling."], "caution": "Some of these results are doubtful; see the notes after them.", "values": {"conductivity_W_per_m_K": null}, "structure": {"cell": {"a": 13.534, "b": 7.8, "c": 7.412}, "sites": [["Hg", "8b", 0.162, 0.1741, 0], ["Cd", "4a", 0, 0.3512, 0.4734], ["Te", "8b", 0.1625, 0.1696, 0.6183], ["Se", "4a", 0, 0.3384, 0.1166]], "relaxed_in": "r²SCAN+rVV10", "starting_structure": "a calculated one from the Alexandria database"}, "ground_state": {"method": "r²SCAN+rVV10", "program": "dft", "energy_above_hull_meV_per_atom": 36, "magnetic_order": "none"}, "notes_on_the_results": {"notes": ["The conductivity isn't settled, since at 300 K the calculated widths of its phonons are on average 8.2% of their frequencies, and we trust this perturbation theory only up to 8%. Without four-phonon scattering, whose calculated rates are unsure once they are so high, the mean width would be 4.0%. The fitted force constants give no imaginary phonon.", "The solution itself came to 0.44 W/(m K), as a mean over directions. That and the figures below may be far off, and count as no values. In our tests, crystals that were too anharmonic mostly came out at 0.4 to 0.9 times their measured conductivities, but CuI at 4 times. The force constants were fitted to the forces in 118 randomly displaced supercells, without the long-range forces of Born charges, which need a gap.", "By direction, the solution came to 0.40 W/(m K) in the plane of a and b, and 0.51 along c.", "In r²SCAN+rVV10 the crystal has no gap, or one of under 0.1 eV. Heat that electrons carry, which is most of a good metal's, is left out, and so is their scattering of phonons. In our test, InAs, InSb and black phosphorus, whose calculated gaps are under 0.1 eV, came within 13% of their measured conductivities. Cu, TiC and θ-TaN came within 15% of the lattice's part in published calculations that have that scattering, but W was 4 times as high. Al was about 2 to 3.5 times as high as published even without it. TiN, HfN, TaC and NbC, which were checked for their high values, were 4 to 9 times as high as published lattice parts.", "The heat capacity is 1.24 MJ/(m³ K). In displacements as large as classical thermal motion's, the cubic forces are 26% of the harmonic ones. The strongest bonds set that figure, which says little of a loosely held atom. Over all the modes, most of which carry little heat, the phonons' widths are on average 8.2% of their frequencies, and would be 4.0% without four-phonon scattering. Four-phonon collisions make 43% of the scattering of those that carry the heat.", "Half of the heat is carried by phonons below 21 cm⁻¹, and nine tenths below 75, in a spectrum that reaches 187. Half is carried by free paths of over 6.0 nm, in modes that hold 1.1% of the heat capacity. Half is carried by phonons that are faster than 1.2 km/s, and half by those that live longer than 3.8 ps. These medians follow whichever modes still carry the heat, so more scattering can raise them.", "By frequency, in steps of 10 cm⁻¹ from zero, the shares of the heat are 21, 26, 9, 4, 5, 9, 11, 11 and 3%, with 2% above 90. By branch, counted from the lowest at each wavevector, the first 6 carry 21, 23, 2, 3, 2 and 1%, and the other 30 together 48%.", "These are the 8 modes with the largest shares of the heat on this mesh of 810 wavevectors, each with its number of equivalent wavevectors, its frequency, speed and lifetime, and their joint share: branch 2 at q = (0, 0, 1/9), ×2, 6 cm⁻¹, 1.1 km/s, 170 ps, 3.2%; branch 2 at q = (1/5, 0, 0), ×2, 6 cm⁻¹, 1.3 km/s, 120 ps, 2.9%; branch 1 at q = (0, 0, 1/9), ×2, 6 cm⁻¹, 1.1 km/s, 150 ps, 2.6%; branch 1 at q = (1/5, 0, 1/9), ×4, 9 cm⁻¹, 1.2 km/s, 72 ps, 2.5%; branch 2 at q = (1/5, 1/9, 1/9), ×8, 12 cm⁻¹, 1.3 km/s, 31 ps, 2.4%; branch 2 at q = (0, 1/9, 1/9), ×4, 10 cm⁻¹, 1.4 km/s, 47 ps, 2.3%; branch 2 at q = (1/5, 0, 1/9), ×4, 11 cm⁻¹, 1.4 km/s, 46 ps, 2.2%; branch 1 at q = (0, 1/9, 0), ×2, 6 cm⁻¹, 1.1 km/s, 120 ps, 2.2%. The modes nearest Γ also stand for the longer waves that the mesh misses, so their shares, and those of the lowest frequencies, depend on the mesh. The four-phonon rates are sampled at random, so the lifetime and share of a mode that is scattered mostly that way can be far off.", "It would be 119% higher without four-phonon scattering, the same with one isotope of each element, and the same by relaxation times, which treat every collision as resisting the flow. The rise without four-phonon scattering is more than those collisions' share suggests, partly since it rests on modes with little other scattering, which are sampled coarsely. Tunnelling between modes gives 22% of it, or 0.10 W/(m K), which is left out of the shares of the heat above. Our own correction for the longest sound waves, which phono3py's mesh samples poorly, gives 10% of the conductivity. In grains of 100 nm, whose walls scatter every phonon, it is 0.37 W/(m K), or 84% as much. Of the heat in those grains, tunnelling aside, half is carried below 37 cm⁻¹ and nine tenths below 77, and the lowest three branches carry 35%. With the bulk crystal's tunnelling, the conductivity within such a grain is 0.34 W/(m K) along a, 0.35 along b and 0.42 along c. Tunnelling isn't calculated again for the mean values without four-phonon scattering, with one isotope of each element and in grains, but is held at 0.10 W/(m K).", "By the fitted force constants, the lowest optical mode at Γ is 16 cm⁻¹, moving the atoms mostly along b, with 71% of its kinetic energy on Hg and 24% on Te; and the lowest mode of the waves that double the cell, at q = (0, 0, 1/2), is 14 cm⁻¹, with 75% of its kinetic energy on Hg and 24% on Te. Under 40 cm⁻¹ the fit can be off by tens of cm⁻¹, and can hide a weak instability.", "At 300 K its phonons are strongly damped. Heat then also shifts their frequencies, which is left out, and can change the value by a third or more.", "A separate calculation of its harmonic spectrum, by frozen waves, found no imaginary mode at its own wavevectors.", "The remaining notes are on the crystal's structure and ground state.", "The ground state's bands, in r²SCAN+rVV10, touch or overlap only slightly, and that functional can close a real gap."]}, "run_times": {"this_property": ["Drawing of randomly displaced supercells: 1 s on 4 vCPUs (AMD EPYC).", "r²SCAN+rVV10 single point, 122 runs: from 25 s (36 atoms, 16 k-points) to 2.1 min (60 atoms, 36 k-points) on 16 vCPUs, summing to 2.3 h.", "phono3py and FourPhonon, phonon Boltzmann transport with three-phonon scattering and randomly sampled four-phonon processes, after a fit of force constants to given forces (12 atoms, 810 three-phonon q-points): 3.9 min on 16 vCPUs (Intel Xeon).", "Together these used 38 vCPU-hours."]}}